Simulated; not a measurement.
{"formula": "Zr4Ni", "space_group": "C2/m", "property": "electric field gradients and quadrupole couplings", "method": {"name": "r²SCAN", "program": "our DFT code", "known_error": "In our tests on 74 crystals, none a known magnet or with a U, 83 quadrupole couplings lay typically 10% from the measured ones, but small ones can be far off, and in four salts with nearly degenerate d orbitals Fe's Mössbauer splittings were mostly 1.6 to 3 times too large."}, "notes": ["The gradients are for atoms at rest. Vzz is the tensor's principal value of largest size. A coupling is the size of eQVzz/h, for the isotope's tabulated quadrupole moment Q (Stone, IAEA, INDC(NDS)-0833, 2021). A site's number counts its element's sites in the structure's order.", "The gradient at Ni is less sure than the known error says. In our repeats of gradients over 0.3 × 10²¹ V/m² that passed our other checks, our DFT code's and VASP's sizes differed by over a quarter at 17 of 48 sites of Ni and 12 of 44 of Ir, against 4% of all others.", "The gradients are those of the magnetic state, whose order, uneven filling of the orbitals or slight distortion can give a site a gradient or an asymmetry that the structure's symmetry forbids. Where it makes a site's atoms differ, the largest is given. An NQR line leaves out the hyperfine field of that order, which would split it."], "caution": "Some of these results are doubtful; see the notes after them.", "values": {"sites": {"Zr1": {"Vzz_1e21_V_per_m2": 6.73, "asymmetry": 0.49, "isotope": "91Zr", "quadrupole_coupling_size_MHz": 28.7, "highest_NQR_line_MHz": 8.25}, "Zr2": {"Vzz_1e21_V_per_m2": -1.32, "asymmetry": 0.12, "isotope": "91Zr", "quadrupole_coupling_size_MHz": 5.62, "highest_NQR_line_MHz": 1.68}, "Ni": {"Vzz_1e21_V_per_m2": -1.39, "asymmetry": 0.09, "Vzz_axis": "at 87° to its shortest bond (to Zr)", "isotope": "61Ni", "quadrupole_coupling_size_MHz": 5.44, "highest_NQR_line_MHz": 2.72}}}, "structure": {"cell": {"a": 10.928, "b": 3.245, "c": 7.683, "beta": 131.46}, "sites": [["Zr", "4i", 0.2389, 0, 0.818], ["Zr", "4i", 0.4232, 0, 0.6349], ["Ni", "2a", 0, 0, 0]], "relaxed_in": "r²SCAN", "starting_structure": "a calculated one from the Alexandria database"}, "ground_state": {"method": "r²SCAN", "program": "our DFT code", "energy_above_hull_meV_per_atom": 93, "magnetic_order": "antiferromagnetic"}, "notes_on_the_results": {"notes": ["By Löwdin's projections, Ni's d orbitals hold 8.83 electrons, and dxy + dx²−y² − (dxz + dyz)/2 − dz² is +0.01, with z along the axis of Vzz. These counts move charge from anions to cations, so they compare only between sites with like neighbours, and to about 0.03 electron. A positive imbalance makes Vzz more positive, but uneven p orbitals, which aren't counted, often outweigh it.", "At Zr1 and Zr2, a coarser mesh of k-points may change the gradient by up to a quarter, or by 0.04 × 10²¹ V/m² where it is small.", "The remaining notes are on the crystal's structure and ground state.", "The crystal's relaxation began in space group I4/m with 5 atoms in the primitive cell, and didn't keep that symmetry.", "Another structure of this formula, one built by analogy with a form of Zr₄Pd, in space group I4/mmm, lies 29 meV per atom below the crystal.", "DFT often gives a metal weak moments that the real one lacks, so this one's may not be real.", "Against the structure on which the magnetic orders were first compared, the lowest one's relaxation strains the crystal by up to 4.5% and shifts atoms by up to 0.12 Å."]}, "run_times": {"this_property": ["Our DFT code, r²SCAN single point with electric field gradients, 2 runs (10 atoms, spin-polarised): 2.1 min (960 k-points) and 3.5 min (2,160 k-points) on 16 vCPUs (Intel Xeon).", "Our DFT code, r²SCAN single point (10 atoms, 768 k-points, spin-polarised): 3.6 min on 16 vCPUs (Intel Xeon).", "Together these used 2.5 vCPU-hours."]}}